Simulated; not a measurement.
{"formula": "Sc4PdCu2In", "space_group": "R-3m", "property": "electric field gradients and quadrupole couplings", "method": {"name": "r²SCAN", "program": "our DFT code", "known_error": "In our tests on 74 crystals, 83 quadrupole couplings of various elements lay typically 10% from the measured ones, and within 25% four times in five, though small ones can be far off."}, "notes": ["The gradients are for atoms at rest. Vzz is the tensor's principal value of largest size. A coupling is the size of eQVzz/h, for the isotope's tabulated quadrupole moment Q (Stone, IAEA, INDC(NDS)-0833, 2021). A site's number counts its element's sites in the structure's order.", "Spin–orbit coupling is left out, which can move the gradients at and beside In. In our tests it moved some heavy elements' by next to nothing, and Bi's in Bi₂Se₃ by over half.", "The gradient at Pd is what is left of large parts that cancel. In our repeats of gradients over 0.3 × 10²¹ V/m² that passed our other checks, our DFT code's and VASP's sizes differed by over a quarter at 3 of 36 sites of Pd and 12 of 55 of Pt."], "caution": "Some of these results are doubtful; see the notes after them.", "values": {"sites": {"Sc1": {"Vzz_1e21_V_per_m2": -0.46, "asymmetry": 0.0, "isotope": "45Sc", "quadrupole_coupling_size_MHz": 2.46, "highest_NQR_line_MHz": 0.527}, "Sc2": {"Vzz_1e21_V_per_m2": 0.2, "asymmetry": 0.0, "isotope": "45Sc", "quadrupole_coupling_size_MHz": 1.06, "highest_NQR_line_MHz": 0.226}, "Pd": {"Vzz_1e21_V_per_m2": 2.76, "asymmetry": 0.0, "isotope": "105Pd", "quadrupole_coupling_size_MHz": 44.0, "highest_NQR_line_MHz": 13.2}, "Cu": {"Vzz_1e21_V_per_m2": -0.07, "asymmetry": 0.0, "Vzz_axis": "along c (towards a neighbouring Sc)", "isotope": "63Cu", "quadrupole_coupling_size_MHz": 0.355, "highest_NQR_line_MHz": 0.177}, "In": {"Vzz_1e21_V_per_m2": -3.15, "asymmetry": 0.0, "isotope": "115In", "quadrupole_coupling_size_MHz": 58.8, "highest_NQR_line_MHz": 9.79}}}, "structure": {"cell": {"a": 4.723, "c": 23.125}, "sites": [["Sc", "6c", 0, 0, 0.118], ["Sc", "6c", 0, 0, 0.3696], ["Pd", "3a", 0, 0, 0], ["Cu", "6c", 0, 0, 0.2441], ["In", "3b", 0, 0, 0.5]], "relaxed_in": "r²SCAN", "starting_structure": "a calculated one from the Alexandria database"}, "ground_state": {"method": "r²SCAN", "program": "our DFT code", "energy_above_hull_meV_per_atom": 34, "magnetic_order": "none"}, "notes_on_the_results": {"notes": ["At Cu, a coarser mesh of k-points changes the gradient by 19%.", "By Löwdin's projections, Cu's d orbitals hold 9.70 electrons, and dxy + dx²−y² − (dxz + dyz)/2 − dz² is 0.00, with z along the axis of Vzz. These counts move charge from anions to cations, so they compare only between sites with like neighbours, and to about 0.03 electron. A positive imbalance makes Vzz more positive, but uneven p orbitals, which aren't counted, often outweigh it.", "At Sc1, Sc2, Pd and In, a coarser mesh of k-points may change the gradient by up to a quarter, or by 0.04 × 10²¹ V/m² where it is small."]}, "run_times": {"this_property": ["Our DFT code, r²SCAN single point with electric field gradients, 2 runs (8 atoms): 8 s (1,372 k-points) and 17 s (2,916 k-points) on 16 vCPUs (AMD EPYC).", "Our DFT code, r²SCAN single point (8 atoms, 784 k-points): 38 s on 4 vCPUs (Intel Xeon).", "Together these used 9.2 vCPU-minutes."]}}